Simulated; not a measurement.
{"formula": "Fe4Ir3Pd", "space_group": "Pmmm", "property": "Mössbauer parameters", "of": {"nucleus": "193Ir"}, "method": {"name": "r²SCAN", "program": "dft", "known_error": "These runs use the DFT code's usual PAW data, as the ground state did."}, "notes": ["The hyperfine field rests on the calculated magnetic order, leaves out its orbital and dipolar parts, which can be as large, and isn't given as a value. It has hardly been tested at this nucleus, and may be several times off.", "Spin–orbit coupling is left out, which can move the gradients at and beside Ir. In our tests it moved some heavy elements' by next to nothing, and Bi's in Bi₂Se₃ by over half.", "The gradients are those of the magnetic state, whose order, uneven filling of the orbitals or slight distortion can give a site a gradient or an asymmetry that the structure's symmetry forbids.", "The remaining notes are on the crystal's structure and ground state.", "r²SCAN puts the magnetic metals Cr, Fe and Co too low in energy beside many of their compounds, so one that has been made can seem unstable, most of all where that element is among its competing phases.", "r²SCAN can give a metal moments that are too large, or that the real one lacks, and can choose the wrong order."], "structure": {"cell": {"a": 3.407, "b": 3.973, "c": 7.931}, "sites": [["Fe", "1a", 0, 0, 0], ["Fe", "1c", 0, 0, 0.5], ["Fe", "2r", 0, 0.5, 0.2448], ["Ir", "1f", 0.5, 0.5, 0], ["Ir", "2s", 0.5, 0, 0.2501], ["Pd", "1h", 0.5, 0.5, 0.5]], "relaxed_in": "r²SCAN", "starting_structure": "a calculated one from the Alexandria database"}, "values": {"sites": {"Ir1": {"isomer_shift_mm_per_s": 0.5, "quadrupole_splitting_mm_per_s": 1.48, "Vzz_1e21_V_per_m2": 9.58, "asymmetry": 0.16, "Vzz_axis": "along a", "contact_hyperfine_field_T": null}, "Ir2": {"isomer_shift_mm_per_s": 0.43, "quadrupole_splitting_mm_per_s": 1.59, "Vzz_1e21_V_per_m2": 10.3, "asymmetry": 0.05, "Vzz_axis": "along a", "contact_hyperfine_field_T": null}}, "mean_isomer_shift_mm_per_s": 0.45}, "ground_state": {"method": "r²SCAN", "program": "dft", "energy_above_hull_meV_per_atom": 28, "magnetic_order": "antiferromagnetic"}, "notes_on_the_results": {"notes": ["The parameters are for atoms at rest. Velocities are for the γ ray of 73 keV. The splitting has the sign of eQVzz, for the ground level's tabulated quadrupole moment Q of +751 mb (Stone, IAEA, INDC(NDS)-0833, 2021). A site's number counts its element's sites in the structure's order.", "At Ir1 the calculation gives a contact hyperfine field of zero.", "At Ir2 the calculation gives a contact hyperfine field of zero.", "By Löwdin's projections in the DFT code, Ir1's d orbitals hold 8.09 electrons, and dxy + dx²−y² − (dxz + dyz)/2 − dz² is −0.10, with z along the axis of Vzz; Ir2's d orbitals hold 8.15 electrons, and dxy + dx²−y² − (dxz + dyz)/2 − dz² is −0.06, with z along the axis of Vzz. These counts move charge from anions to cations, so they compare only between sites with like neighbours, and to about 0.03 electron. A positive imbalance makes Vzz more positive, but uneven p orbitals, which aren't counted, often outweigh it.", "The isomer shift is against Ir metal, from the density at the nucleus by a straight line that is fitted to the measured shifts of 7 sites. So few sites make the known error itself unsure, and five of them are complex ions, which we calculated in salts of our own choice."]}, "run_times": {"this_property": ["r²SCAN single point with electric field gradients (16 atoms, 840 k-points, spin-polarised): 1.7 min on 16 vCPUs (Intel Xeon).", "r²SCAN single point with electric field gradients on a coarser k-mesh as a check (16 atoms, 400 k-points, spin-polarised): 59 s on 16 vCPUs (Intel Xeon).", "r²SCAN single point (16 atoms, 400 k-points, spin-polarised): 36 s on 16 vCPUs (AMD EPYC).", "Together these used 52 vCPU-minutes."]}}